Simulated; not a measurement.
{"formula": "Ag2CrH2F8", "space_group": "C2/m", "property": "plasma frequency and Fermi velocity", "method": {"name": "r²SCAN+U (U = 1 eV on Cr)", "program": "The DFT code and BoltzTraP2 26.3.1", "known_error": "In our tests on 28 metals, its plasma frequencies missed the measured ones by 13% in the median and were mostly too high, most of all in the magnets Fe and FeSn, at 1.7 and 2.6 times the measured."}, "notes": ["BoltzTraP2 interpolated the bands from 1059 irreducible k-points. The sums over the Fermi surface are at 300 K, without spin–orbit coupling. The plasma frequency is Drude's, unscreened. All electrons are taken to have one mean free path λ, which isn't calculated. Correlations that make electrons heavier are left out.", "These figures depend on the U, and this method can leave a real Mott insulator metallic.", "These are the figures of the magnetic order that is given, and can change much with that order.", "The remaining notes are on the crystal's structure and ground state.", "r²SCAN+U can choose the wrong magnetic order, or give one to a crystal that really has none."], "caution": "The crystal's structure or ground state is in some doubt; see the notes after the results.", "values": {"plasma_frequency_eV": 0.88, "rms_fermi_velocity_1e5_m_per_s": 1.22, "resistivity_times_mean_free_path_1e-16_ohm_m2": 79.0, "lowest_plasma_frequency_eV": 0.68, "highest_plasma_frequency_eV": 1.08, "resistivity_times_mean_free_path_along_best_axis_1e-16_ohm_m2": 56.0, "resistivity_times_mean_free_path_along_worst_axis_1e-16_ohm_m2": 124, "spin_polarisation_of_current_percent": 100}, "structure": {"cell": {"a": 7.362, "b": 8.231, "c": 5.485, "beta": 116.1}, "sites": [["Ag", "4g", 0, 0.2635, 0], ["Cr", "2c", 0, 0, 0.5], ["H", "4i", 0.3414, 0, 0.2829], ["F", "4i", 0.15, 0, 0.2929], ["F", "4i", 0.4582, 0, 0.2425], ["F", "8j", 0.1603, 0.1643, 0.7368]], "relaxed_in": "r²SCAN+U (U = 1 eV on Cr)", "starting_structure": "a calculated one, made by putting other elements into a structure from the Materials Project or the Crystallography Open Database and relaxing it with the learned potential PET-OMat"}, "ground_state": {"method": "r²SCAN+U", "program": "dft", "energy_above_hull_meV_per_atom": 5, "magnetic_order": "ferrimagnetic"}, "notes_on_the_results": {"notes": ["The plasma frequency is 1.08 eV at 5° from the normal to the bc plane, 0.84 at 5° from c and 0.68 along b, with a root mean square of 0.88.", "The resistivity times λ is 56.0 × 10⁻¹⁶ Ω m² at 4° from the normal to the bc plane, 83.1 at 4° from c and 124 along b, with a harmonic mean of 79.0.", "The mean plasma frequency is 0.88 eV for the majority spin and 0.00 eV for the minority spin, which add in squares. In these sums the two spins have 0.23 and 0.00 states per eV and atom. With one relaxation time, the current's spin polarisation is 100%, in favour of the majority spin.", "The remaining notes are on the crystal's structure and ground state.", "The ground state's Fermi level lies about 0.3 eV below a gap of about 3.2 eV, with 1 hole between them for every 13 atoms.", "The crystal comes out as a metal with its U, which suits insulators: a U favours moments, and an order of charges or orbitals that would open a gap can be missed."]}, "run_times": {"this_property": ["r²SCAN+U single point with band energies, 6 runs (13 atoms, 700 k-points, spin-polarised): from 37 s (bands at 392 k-points) to 44 s (bands at 529 k-points) on 16 vCPUs, summing to 4.2 min.", "BoltzTraP2, band interpolation and Boltzmann transport, 3 runs (13 atoms, 6 bands): from 5 s (1,059 irreducible k-points) to 6 s (392 irreducible k-points) on 4 vCPUs (AMD EPYC), summing to 17 s.", "Together these used 68 vCPU-minutes."]}}